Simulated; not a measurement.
{"formula": "Nb2Co12P7", "space_group": "P-6", "property": "orbital make-up of the electronic states", "method": {"name": "r²SCAN, with Löwdin's projections of the states", "program": "our DFT code", "known_error": "In our tests on 61 crystals, our DFT code and VASP agreed within 0.05 eV on a centre and 1 point on a share nine times in ten, but another choice of orbitals often changes a share by 10 to 60% of itself, and typically moves a centre by 0.1 eV, or by 0.3 for an early metal's d and 0.7 for a metal's p."}, "notes": ["Our DFT code projects the states on free atoms' orbitals, made orthogonal by Löwdin's method, and our own script averages over energy, so counts and shares are approximate.", "A shell's centre is the mean energy of the middle 80% of its filled states, over all its element's atoms, and its marks are the means around their 10% and 90% points. Its count includes its share of the bonds, so a formally empty shell has one too.", "Energies are from the Fermi level, and states are counted down to −12 eV, or −17 for Nb 4d and P 3p. A shell may have gaps between its marks, so its centre is a mean and needn't be a level. Weight in a distant band can pull a mark far out, and the centre too.", "Densities of states are of both spins, and are converged to about 5%, except beside narrow peaks and in dips. Those at the Fermi level are averaged over about 0.1 eV, so beside a steep edge they take in its tail.", "The rest of the states lies in shells that aren't named, such as most elements' outer s, or in no orbital, as between the atoms. Most metals' empty p shells aren't projected on, so their neighbours' counts and shares take in part of that weight.", "The remaining notes are on the crystal's structure and ground state.", "r²SCAN can give a metal moments that are too large, or that the real one lacks, and can choose the wrong order."], "structure": {"cell": {"a": 8.804, "c": 3.498}, "sites": [["Nb", "1a", 0, 0, 0], ["Nb", "1d", "1/3", "2/3", 0.5], ["Co", "3j", 0.1013, 0.3981, 0], ["Co", "3j", 0.3895, 0.2132, 0], ["Co", "3k", 0.0541, 0.7721, 0.5], ["Co", "3k", 0.5366, 0.1047, 0.5], ["P", "1e", "2/3", "1/3", 0], ["P", "3j", 0.081, 0.6296, 0], ["P", "3k", 0.2561, 0.0437, 0.5]], "relaxed_in": "r²SCAN", "starting_structure": "a calculated one from the Materials Project"}, "values": {"filled_shells": {"Nb 4d": {"electrons_per_atom": 4.4, "centre_eV": -3.09, "lower_mark_eV": -8.0, "upper_mark_eV": -0.5}, "Co 3d": {"electrons_per_atom": 7.9, "centre_eV": -2.4, "lower_mark_eV": -5.1, "upper_mark_eV": -0.8}, "P 3p": {"electrons_per_atom": 3.7, "centre_eV": -5.84, "lower_mark_eV": -7.8, "upper_mark_eV": -2.9}}, "states_at_the_fermi_level_per_eV_per_atom": 0.37, "mean_states_per_eV_per_atom_in_ranges_from_the_fermi_level": {"−1.5 to 0 eV": 1.01, "−0.3 to 0 eV": 0.55, "0 to 0.3 eV": 0.19, "0 to 1.5 eV": 0.55}, "shares_at_the_fermi_level_percent": {"Co 3d": 69, "Nb 4d": 19, "P 3p": 8, "the rest": 4}, "states_at_the_fermi_level_per_eV_per_atom_of_its_element": {"Nb 4d": 0.74, "Co 3d": 0.45, "P 3p": 0.094}}, "ground_state": {"method": "r²SCAN", "program": "our DFT code", "energy_above_hull_meV_per_atom": 0, "magnetic_order": "ferromagnetic"}, "notes_on_the_results": {"notes": ["Within 1.5 eV of the Fermi level the density of states, per eV and atom and averaged over about 0.1 eV, is highest (1.72) at −0.95 eV. Within 1.5 eV of the Fermi level it is lowest (0.16) at +0.20 eV."]}, "run_times": {"this_property": ["Our DFT code, r²SCAN single point with density of states (21 atoms, 250 k-points, 1,539-point k-mesh for the density of states, spin-polarised): 3.0 min on 16 vCPUs (AMD EPYC)."]}}